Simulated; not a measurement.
{"material": "amorphous SiO₂/largely crystalline HfO₂ with an oxide layer of 75% Mg and 25% Li", "family": "dipole layers between amorphous silica and largely crystalline hafnia", "design": {"dopant": "Mg", "codopant": "Li", "share": 25}, "added_cations_1e14_per_cm2": {"Li": 1.81, "Mg": 5.44}, "method": "Learned potentials made this structure. NEP89 quenched the two films, and PET-MAD relaxed them, and then, with every mass set to 25 u, melted the middle of the stack at 5000 K, held it at 3200 K for 4.5 ps, cooled it to 1400 K in 9 ps and then to 100 K, and relaxed it. r²SCAN at 500 eV (PAW, Γ point, dipole correction) then relaxed it for up to 12 steps, towards 0.12 eV/Å. Atoms tagged 0 stayed where the potentials put them, and those tagged 2 moved as one body. The undoped stacks' and crystalline oxides' values were calculated beforehand in the DFT code, with the same PAW files. A threshold shift is the vacuum step of a blank, which is the same stack with a layer of HfO₂, less this stack's.", "check_against_measurements": "This method missed its check: for six elements, differences between mean shifts were 0.32 V off, where 0.25 was allowed and predicting no change gives 0.44. That supports a large change's direction, and not its size. The other quantities are unchecked. No measured shift was compared for Li.", "limits": "There is no silicon channel, gate metal or fixed charge, and the layer was put at the interface by hand. The potentials have no explicit long-range electrostatics. PET-MAD's energies favour large dipoles more than r²SCAN's do, so it probably exaggerates differences between layers. The slab's free faces can set its gap. The melt's height is fixed by an assumed volume for each oxide, which the added thickness mostly repeats.", "note": "This is one small glass. Its step scatters from glass to glass by 0.6 to 1.2 V, depending on the layer, so only the mean of many is a prediction. A state's shares are as the DFT code divides it among the atoms, and another division would give other shares.", "zero_of_the_shifts": "The blank only adds HfO₂ to HfO₂, which should shift nothing, yet its vacuum step lies 0.26 ± 0.05 V from that of the stack with no layer, for an unknown cause. So the zero of these shifts is unsure by about that much, and those from the blank were mostly more negative than the measured ones.", "threshold_shift_of_all_cells_V": {"mean": -0.521, "standard_error": 0.086, "cells": 126, "mean_from_the_stack_with_no_layer": -0.262}, "r2SCAN": {"vacuum_step_hafnia_less_silica_eV": -1.949, "slab_gap_eV": 3.263, "highest_filled_state_shares": {"Si": 0.01, "O": 0.93, "Hf": 0.0, "Mg": 0.06, "Li": 0.0}, "lowest_empty_state_shares": {"Si": 0.0, "O": 0.39, "Hf": 0.61, "Mg": 0.0, "Li": 0.0}, "threshold_shift_V": 0.017, "largest_force_left_eV_per_angstrom": 0.102, "dopants": {"Li": {"effective_coordination_number": 3.25, "oxygen_bond_angstrom": 1.988, "share_of_its_oxygens_on_Si": 0.43, "share_of_its_oxygens_on_Hf": 0.86}, "Mg": {"effective_coordination_number": 3.92, "oxygen_bond_angstrom": 2.024, "share_of_its_oxygens_on_Si": 0.72, "share_of_its_oxygens_on_Hf": 0.44}}, "Si_O_Si_bridges": 40, "oxygens_on_one_Si": 16, "O_O_bonds": 0}, "structure_from_the_learned_potentials": {"cell_angstrom": [10.5, 10.5, 28.0], "elements": "Si O O O O Si Si O O O Si O Si O O Si Si O Si Si O O O O O O O Si O O Si O O O O O O O Si O Si Si O O Si O Si O O O O Si O O O O Si O O O Si O O Si O O Si O O Si Si Si O Hf Hf O O O O O O O O Hf O Hf O O O O O Hf O Hf O Hf O O O O O Hf Hf O O Hf Hf O O O O O Hf Hf O O O O Hf Hf O O O O Hf Hf O O O O Hf Hf O O Hf Hf O Hf Hf O O O Hf O O O Mg Mg Mg O O O Li Mg O O Mg Li Mg", "tags": "000001011011011100101010101100101100001101100101011011011110000110100100221222121111112221212121122121112212111222111122122112111222222112212211111111111111111", "positions_angstrom": [[2.89, 8.423, 5.827], [7.888, 6.806, 6.175], [8.286, 2.009, 7.153], [9.665, 8.575, 5.679], [4.387, 8.602, 5.252], [6.991, 3.036, 14.718], [6.776, 9.222, 8.708], [4.197, 3.579, 9.774], [8.703, 6.816, 15.422], [8.072, 8.752, 7.844], [1.664, 4.561, 14.544], [10.299, 5.839, 10.77], [1.938, 3.24, 6.894], [6.334, 7.97, 9.606], [1.579, 7.03, 12.202], [9.295, 4.962, 9.83], [1.843, 8.073, 8.368], [3.144, 2.26, 6.414], [7.61, 6.897, 14.242], [1.388, 6.0, 6.369], [6.169, 2.188, 10.592], [4.971, 0.527, 5.662], [2.334, 9.582, 12.097], [1.742, 9.541, 5.47], [8.017, 4.636, 10.789], [8.966, 5.626, 8.363], [8.195, 5.924, 13.077], [7.247, 4.897, 12.2], [0.643, 9.047, 7.827], [0.4, 2.81, 6.59], [0.168, 2.123, 10.041], [2.182, 4.626, 6.131], [4.467, 9.802, 13.686], [7.183, 3.423, 13.05], [7.006, 9.18, 5.417], [5.868, 2.868, 6.106], [1.496, 6.551, 7.9], [10.315, 5.756, 6.071], [2.531, 8.116, 11.488], [6.88, 10.483, 9.704], [8.16, 8.385, 6.25], [6.152, 0.609, 11.025], [7.076, 0.459, 12.306], [10.125, 0.452, 6.199], [8.85, 5.644, 6.74], [1.772, 2.253, 10.494], [0.329, 9.528, 6.289], [2.22, 8.131, 9.907], [4.987, 1.571, 8.165], [10.038, 3.563, 9.597], [4.082, 7.658, 11.769], [9.874, 1.693, 7.171], [10.069, 1.638, 11.43], [4.576, 0.273, 11.303], [2.157, 7.042, 5.392], [2.751, 1.358, 13.162], [3.545, 0.1, 12.59], [2.248, 4.861, 10.823], [8.316, 3.673, 15.347], [5.635, 9.435, 7.582], [4.702, 1.822, 6.573], [6.578, 3.609, 8.468], [3.113, 8.473, 7.444], [1.082, 5.566, 11.727], [3.256, 4.712, 14.34], [1.97, 3.516, 8.479], [2.59, 3.543, 9.944], [10.328, 1.296, 8.656], [8.047, 4.34, 6.276], [5.47, 2.715, 9.249], [7.188, 3.207, 6.998], [5.518, 9.542, 5.968], [3.462, 2.171, 20.921], [10.462, 0.701, 22.314], [1.931, 7.668, 17.313], [6.958, 2.171, 20.925], [5.207, 4.658, 22.691], [5.213, 7.099, 22.742], [5.172, 8.857, 19.119], [5.214, 9.908, 22.687], [10.489, 8.543, 17.065], [3.813, 7.255, 14.961], [8.727, 8.682, 19.099], [3.498, 10.278, 18.502], [5.387, 0.823, 18.351], [10.42, 4.663, 18.673], [10.459, 4.699, 20.734], [10.456, 7.422, 20.928], [10.467, 9.95, 20.73], [0.154, 0.891, 16.753], [1.715, 9.905, 22.685], [3.237, 4.918, 18.663], [3.459, 4.699, 20.735], [4.987, 7.919, 13.616], [10.46, 2.173, 20.928], [7.059, 4.536, 18.546], [1.736, 8.733, 19.033], [3.46, 7.42, 20.931], [8.708, 4.658, 22.689], [3.657, 6.476, 17.449], [6.964, 7.418, 20.922], [1.548, 2.216, 17.068], [8.664, 7.701, 17.291], [5.091, 3.694, 19.009], [1.714, 1.847, 22.737], [3.463, 0.701, 22.312], [4.574, 5.521, 15.74], [8.706, 7.103, 22.748], [6.131, 6.298, 14.601], [3.409, 1.341, 16.902], [8.783, 3.581, 19.222], [3.466, 9.945, 20.73], [6.96, 5.952, 22.318], [8.708, 3.288, 21.216], [0.851, 4.67, 13.071], [1.447, 6.047, 18.56], [3.56, 3.933, 16.95], [5.522, 3.58, 15.281], [6.959, 0.703, 22.316], [8.71, 8.538, 21.213], [8.613, 0.611, 18.236], [1.708, 4.655, 22.69], [8.714, 9.911, 22.681], [6.086, 5.744, 17.31], [5.098, 2.494, 17.158], [1.71, 8.536, 21.213], [8.85, 5.822, 17.975], [1.688, 0.805, 18.731], [7.121, 8.419, 13.862], [5.208, 1.851, 22.744], [5.209, 3.29, 21.216], [5.213, 8.536, 21.214], [1.704, 7.097, 22.743], [6.961, 9.948, 20.733], [10.455, 5.951, 22.319], [6.933, 10.04, 18.634], [1.738, 3.494, 18.968], [1.711, 3.289, 21.214], [3.457, 5.95, 22.321], [10.374, 3.532, 17.067], [8.708, 1.851, 22.743], [6.961, 4.696, 20.734], [10.47, 10.202, 18.449], [7.044, 2.906, 17.485], [5.848, 5.587, 11.928], [7.025, 8.769, 17.058], [0.685, 1.487, 13.384], [8.463, 1.827, 12.409], [8.825, 2.042, 16.67], [6.876, 1.469, 15.151], [0.994, 5.621, 15.574], [9.351, 1.01, 13.954], [3.446, 2.731, 14.217], [7.673, 10.44, 14.1], [1.467, 2.964, 14.984], [3.224, 9.091, 16.99], [9.62, 4.996, 15.7], [5.299, 7.657, 17.656], [5.357, 6.752, 10.533]]}, "structure_after_r2SCAN": {"cell_angstrom": [10.5, 10.5, 28.0], "elements": "Si O O O O Si Si O O O Si O Si O O Si Si O Si Si O O O O O O O Si O O Si O O O O O O O Si O Si Si O O Si O Si O O O O Si O O O O Si O O O Si O O Si O O Si O O Si Si Si O Hf Hf O O O O O O O O Hf O Hf O O O O O Hf O Hf O Hf O O O O O Hf Hf O O Hf Hf O O O O O Hf Hf O O O O Hf Hf O O O O Hf Hf O O O O Hf Hf O O Hf Hf O Hf Hf O O O Hf O O O Mg Mg Mg O O O Li Mg O O Mg Li Mg", "tags": "000001011011011100101010101100101100001101100101011011011110000110100100221222121111112221212121122121112212111222111122122112111222222112212211111111111111111", "positions_angstrom": [[2.89, 8.423, 5.827], [7.888, 6.806, 6.175], [8.286, 2.009, 7.153], [9.665, 8.575, 5.679], [4.387, 8.602, 5.252], [6.946, 3.053, 14.612], [6.776, 9.222, 8.708], [4.202, 3.605, 9.766], [8.72, 6.83, 15.301], [8.072, 8.752, 7.844], [1.648, 4.57, 14.44], [10.276, 5.872, 10.735], [1.938, 3.24, 6.894], [6.335, 7.986, 9.621], [1.55, 7.044, 12.194], [9.302, 4.96, 9.809], [1.843, 8.073, 8.368], [3.144, 2.26, 6.414], [7.629, 6.896, 14.123], [1.388, 6.0, 6.369], [6.145, 2.19, 10.584], [4.971, 0.527, 5.662], [2.342, 9.578, 12.112], [1.742, 9.541, 5.47], [8.006, 4.604, 10.723], [8.966, 5.626, 8.363], [8.218, 5.898, 12.986], [7.241, 4.892, 12.121], [0.643, 9.047, 7.827], [0.4, 2.81, 6.59], [0.187, 2.124, 10.033], [2.182, 4.626, 6.131], [4.515, 9.795, 13.641], [7.147, 3.427, 12.956], [7.006, 9.18, 5.417], [5.868, 2.868, 6.106], [1.496, 6.551, 7.9], [10.315, 5.756, 6.071], [2.509, 8.12, 11.48], [6.891, 10.501, 9.675], [8.16, 8.385, 6.25], [6.155, 0.608, 10.994], [7.091, 0.466, 12.264], [10.125, 0.452, 6.199], [8.85, 5.644, 6.74], [1.79, 2.267, 10.497], [0.329, 9.528, 6.289], [2.182, 8.147, 9.908], [4.987, 1.571, 8.165], [10.068, 3.57, 9.603], [4.06, 7.652, 11.705], [9.874, 1.693, 7.171], [10.094, 1.633, 11.424], [4.579, 0.254, 11.267], [2.157, 7.042, 5.392], [2.779, 1.355, 13.136], [3.568, 0.093, 12.571], [2.236, 4.896, 10.784], [8.268, 3.713, 15.226], [5.635, 9.435, 7.582], [4.702, 1.822, 6.573], [6.578, 3.609, 8.468], [3.113, 8.473, 7.444], [1.057, 5.592, 11.68], [3.231, 4.721, 14.195], [1.97, 3.516, 8.479], [2.594, 3.562, 9.937], [10.328, 1.296, 8.656], [8.047, 4.34, 6.276], [5.462, 2.721, 9.239], [7.188, 3.207, 6.998], [5.518, 9.542, 5.968], [3.408, 2.213, 20.767], [10.407, 0.743, 22.16], [1.866, 7.679, 17.161], [6.904, 2.212, 20.771], [5.153, 4.7, 22.537], [5.159, 7.141, 22.588], [5.126, 8.876, 18.959], [5.16, 9.95, 22.533], [10.439, 8.567, 16.929], [3.826, 7.259, 14.804], [8.663, 8.703, 18.951], [3.446, 10.289, 18.34], [5.348, 0.835, 18.197], [10.363, 4.701, 18.521], [10.405, 4.74, 20.58], [10.402, 7.464, 20.774], [10.413, 9.992, 20.576], [0.113, 0.921, 16.634], [1.66, 9.947, 22.531], [3.194, 4.947, 18.506], [3.405, 4.741, 20.581], [5.034, 7.921, 13.495], [10.406, 2.215, 20.774], [7.016, 4.554, 18.4], [1.695, 8.761, 18.884], [3.406, 7.462, 20.777], [8.654, 4.7, 22.535], [3.597, 6.504, 17.292], [6.91, 7.46, 20.768], [1.508, 2.246, 16.971], [8.619, 7.728, 17.152], [5.04, 3.712, 18.869], [1.66, 1.888, 22.583], [3.408, 0.742, 22.158], [4.547, 5.544, 15.601], [8.652, 7.144, 22.594], [6.155, 6.312, 14.517], [3.358, 1.358, 16.794], [8.742, 3.604, 19.069], [3.412, 9.986, 20.576], [6.906, 5.994, 22.164], [8.654, 3.33, 21.062], [0.795, 4.668, 12.997], [1.396, 6.074, 18.412], [3.516, 3.951, 16.81], [5.47, 3.583, 15.151], [6.905, 0.745, 22.162], [8.655, 8.58, 21.059], [8.566, 0.64, 18.103], [1.653, 4.696, 22.536], [8.66, 9.953, 22.527], [6.028, 5.767, 17.193], [5.054, 2.507, 17.027], [1.655, 8.578, 21.059], [8.79, 5.86, 17.856], [1.634, 0.833, 18.608], [7.164, 8.408, 13.714], [5.154, 1.893, 22.59], [5.155, 3.332, 21.062], [5.159, 8.578, 21.06], [1.65, 7.139, 22.589], [6.906, 9.99, 20.579], [10.401, 5.992, 22.165], [6.888, 10.062, 18.473], [1.685, 3.532, 18.825], [1.657, 3.33, 21.06], [3.403, 5.992, 22.167], [10.33, 3.57, 16.919], [8.654, 1.893, 22.589], [6.907, 4.738, 20.58], [10.428, 10.226, 18.305], [6.992, 2.93, 17.342], [5.858, 5.626, 11.872], [7.0, 8.816, 16.87], [0.686, 1.488, 13.35], [8.478, 1.827, 12.38], [8.799, 2.057, 16.494], [6.852, 1.489, 15.047], [0.999, 5.648, 15.471], [9.348, 1.028, 13.948], [3.468, 2.777, 14.094], [7.681, 10.425, 14.044], [1.444, 2.981, 14.888], [3.158, 9.107, 16.83], [9.61, 5.01, 15.536], [5.235, 7.699, 17.474], [5.308, 6.74, 10.456]]}, "run_times": ["melt and quench of 2 cells with the learned potential PET-MAD, 64 runs (159 atoms): 2,486 to 4,878 s each on 4 vCPUs (AMD EPYC, Intel Xeon).", "r²SCAN relaxation, 127 runs (159 atoms): 87 to 1,360 s each on 16 vCPUs (AMD EPYC, Intel Xeon).", "HSE06 single point, 4 runs (159 atoms): 569 to 758 s each on 16 vCPUs (Intel Xeon)."]}